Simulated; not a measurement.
{"formula": "KCu4AsS4", "space_group": "P2_1", "property": "point defect", "of": {"defect": "K on Cu's site", "site": ["Cu", "2a", 0.1347, 0.4907, 0.3889]}, "method": {"name": "r²SCAN supercell at one k-point, searched from several starting structures in PBEsol, corrected for its size, and set against HSE06's band edges", "program": "VASP 6.6.1, with our DFT code for the band edges and the permittivity, and pydefect 0.10.1 for the correction"}, "notes": ["The remaining notes are on the crystal's structure and ground state.", "r²SCAN puts Cu's and Ag's filled d levels too high, so such a compound's gap is typically 0.6 to 1.1 eV too narrow, and can close."], "caution": "Some of these results are doubtful; see the notes after them.", "structure": {"cell": {"a": 6.498, "b": 6.388, "c": 9.571, "beta": 102.97}, "sites": [["K", "2a", 0.1749, 0, 0.1363], ["Cu", "2a", 0.1347, 0.4907, 0.3889], ["Cu", "2a", 0.2065, 0.143, 0.5462], ["Cu", "2a", 0.4242, 0.1156, 0.8739], ["Cu", "2a", 0.48, 0.8543, 0.514], ["As", "2a", 0.3014, 0.6392, 0.7474], ["S", "2a", 0.0375, 0.4421, 0.6017], ["S", "2a", 0.1138, 0.9059, 0.8082], ["S", "2a", 0.3438, 0.4379, 0.9481], ["S", "2a", 0.4391, 0.622, 0.341]], "relaxed_in": "r²SCAN", "starting_structure": "a measured one from the Crystallography Open Database"}, "values": {"stable_charges": null, "transition_levels": null, "formation_energy_with_fermi_level_at_valence_band_top_eV": null, "formation_energy_with_fermi_level_in_mid_gap_eV": null}, "ground_state": {"method": "r²SCAN", "program": "our DFT code", "energy_above_hull_meV_per_atom": 21, "magnetic_order": "none"}, "notes_on_the_results": {"notes": ["Charges from +2 to −2 were calculated, in a supercell of 80 atoms whose images lie 12.1 Å apart. There, at one mean-value k-point, away from Γ, VASP relaxed 19 defect structures with PBEsol, and then, with r²SCAN, the best at each charge that the defect held. A relaxation stops, often at its first step in the second functional, once it is predicted to gain under 4 meV more in the first or 8 meV in the second, and that gain is counted. One that runs out of steps may have up to 50 meV left. The size correction (after Kumagai and Oba) uses a static permittivity of 9.0 to 13.6 by axis. Of three sites it is on the one that is lowest at a charge of 0, by 0.14 and 0.41 eV in PBEsol. Its other charges were started only there, and on another site its levels may differ. Of the four sites that Cu has, only three were calculated.", "The band edges are HSE06's, by our DFT code, 2.2 eV apart. Aligned by the mean electrostatic potential, HSE06's valence-band top lies 0.67 eV below r²SCAN's, and its conduction-band bottom 0.13 eV above r²SCAN's, whose gap is 1.44 eV with the supercell's settings. Unless it is said below, a deep level stays put while those edges move, so its depth changes by that edge's shift.", "The defect's levels aren't settled, since at a charge of −2 the whole cell rearranged. Started from the same rearrangement, the perfect supercell gains nothing that matters in PBEsol, so the rearrangement is the defect's own, and reaches too far for this cell.", "The study goes on without counting those runs of the defect, so none of the numbers below is settled. As the Fermi level rises through the gap, the defect's charge goes from 0 to −1, then −2. (0/−1) lies 1.92 eV above the valence-band top and 0.33 eV below the conduction-band bottom. (−1/−2) lies 2.22 eV above the valence-band top and 0.03 eV below the conduction-band bottom.", "At a charge of 0, it has 4 S at 2.88 to 3.27 Å, 1 K at 3.15 Å, 1 As at 3.15 Å and 2 Cu at 3.28 to 3.44 Å, where Cu had 3 S at 2.26 to 2.29 Å and 3 Cu at 2.62 to 2.66 Å (of which 1 Cu is now 4.65 Å away and 1 S is now 4.59 Å away), and lies 2.7 Å off the site, and one K atom has moved 1.6 Å away from the defect's site. At a charge of −1, with one unpaired electron and 54% of the atoms' spin on one As and one S, it has 4 S at 2.89 to 3.26 Å, 1 As at 3.12 Å, 1 K at 3.15 Å and 2 Cu at 3.28 to 3.46 Å, where Cu had 3 S at 2.26 to 2.29 Å and 3 Cu at 2.62 to 2.66 Å (of which 1 Cu is now 4.65 Å away and 1 S is now 4.64 Å away), and lies 2.7 Å off the site, and one K atom has moved 1.6 Å away from the defect's site. At a charge of −2, it has 5 S at 2.91 to 3.27 Å, 2 Cu at 3.07 to 3.23 Å, 1 As at 3.25 Å and 1 K at 3.55 Å, where Cu had 3 S at 2.26 to 2.29 Å and 3 Cu at 2.62 to 2.66 Å (of which 1 Cu is now 3.86 Å away), and lies 1.7 Å off the site, and 2 Cu atoms have moved 1.1 to 1.2 Å away from the defect's site.", "Formation energy, not settled: 1.24 eV with the Fermi level in mid-gap (1.24 eV at the valence-band top and 0.88 eV at the conduction-band bottom), under the conditions of growth that favour the defect most, with chemical potentials, counted from the elements at 0 K, of −2.14 eV for K and −0.08 eV for Cu, in equilibrium with solid Cu₉As₄S₁₂ (structure by analogy), solid CuAsS from the Materials Project, solid KCu₂S₂ from the Materials Project and solid KCu₃S₂ (structure by analogy). These energies put the crystal 21 meV per atom above its competing phases of other formulas, which is within the functional's error, so it is taken as level with them, which narrows the chemical potentials' range or fixes them.", "At a charge of −1 the defect can capture a hole from the valence-band top, which frees 1.92 eV. Its luminescence isn't settled, since its levels aren't, so these numbers are only for information. The atoms then move, by 5.5 amu^½ Å in mass-weighted distance, and give 0.59 eV to phonons, so the emission peaks at 1.33 eV. Of that relaxation, 0.02 eV is the correction for the cell's size, mostly for the ions' polarisation beyond it. The motion and its forces are only those within the cell. By the forces that set off that motion, the phonons' mean energy is 16 meV, and so the Huang–Rhys factor is 37. That makes the band 0.23 eV wide at half its height in the cold, and 0.42 eV at 300 K. The two states' parabolas cross 0.75 eV up, which is the classical barrier to capture without light. Any error in HSE06's gap passes into these energies.", "At a charge of −2 at least one starting structure didn't settle, or rearranged the whole cell, and is left out. That near the conduction-band bottom, and at so high a charge, (−1/−2) may not lie in the gap at all, given the error of the correction for the cell's size.", "These further numbers aren't settled. Another state at a charge of −2 isn't counted, since the whole cell rearranged. If it is counted, then by r²SCAN's own states, at 0, −1 and −2, (0/−2) lies 0.44 eV below the conduction-band bottom. At a charge of +1 the search for a trapped hole found one that is bound by 0.10 eV, but only 16% of it lies on its leading atom. The distortion that traps the hole costs 0.08 eV, so that its light would peak at 2.07 eV.", "At a charge of 0 and −1 it has moved so far that it is really an interstitial beside a vacancy. An electron that might trap itself beside it wasn't sought. This K has its usual valence at a charge of 0, so at −2 the last electrons may be trapped on the host's atoms beside it. Only the nearest neighbours are listed, so longer bonds may be left out."], "on_the_method": {"known_error": "This sort of defect wasn't checked systematically, but donors' levels deeper than 0.1 eV were 0.4 eV from measured ones on average, and anion vacancies' 0.6 eV; formation energies were 0.5 eV off for Schottky and Frenkel pairs, nearly all in halides, and a like calculation of neutral oxygen vacancies was 0.8 eV off."}}, "run_times": {"this_property": ["Our DFT code, r²SCAN single point (20 atoms, 24 k-points): 24 s on 4 vCPUs (AMD EPYC).", "Our DFT code, HSE06 single point with band energies (20 atoms, 48 k-points, bands at 4 k-points): 4.7 min on 32 vCPUs (AMD EPYC).", "Our DFT code, r²SCAN single point with band energies (20 atoms, 48 k-points, bands at 4 k-points): 16 s on 4 vCPUs (AMD EPYC).", "Our DFT code, r²SCAN DFPT Γ-point phonons, permittivity and Born charges with their ground state (20 atoms, 60 k-points, further k-points of its own for the field's response): 3.3 min on 16 vCPUs (AMD EPYC).", "pydefect, finite-size charge corrections, 21 runs: 2 to 4 s each on 4 vCPUs, summing to 56 s.", "Its runs, timed or not, include those on the perfect crystal, and any on an element, but not those behind its hull of competing phases."]}}